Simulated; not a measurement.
{"formula": "Ba3Zn2Sn7", "space_group": "Cmmm", "property": "optical response and colour of a metal", "method": {"name": "r²SCAN", "program": "dft", "known_error": "In our tests on 21 metals, its reflectance near 633 nm missed the measured one by 4 percentage points in the median, but by 19 to 28 in copper, TiN and AuAl₂, and in an earlier test by 38 in VN."}, "notes": ["The spectrum is that of independent particles, without local fields or spin–orbit coupling. The free electrons' damping isn't calculated, but taken as 0.1 eV. The transitions between bands are smeared by 0.1 eV, and their lifetimes, which would smooth peaks and dips, are left out.", "A reflectance is a flat surface's at normal incidence, and the colour is that of its mirror reflection in daylight. They and ε are means over polarisations. The film is free-standing and has that mean ε, and the sunlight is AM1.5G. The sphere is far smaller than the wavelength, and a value for a range is a mean over photon energy. The dip is the lowest clear local minimum from 390 to 750 nm, and its place is only rough.", "The lowest plasmon is taken as the first energy at which ε₁ rises through zero with an ε₂ under 2, or under 5 if that zero is sharp. The strongest peak of energy loss can lie far higher. Over 8 eV ε₁ often grazes zero, so the plasmon can be many eV wide, and another zero could have counted. Its energy hasn't been tested against measurement.", "The remaining notes are on the crystal's structure and ground state.", "r²SCAN puts grey tin, the reference for Sn, about 0.1 eV per atom too far below white tin, the metal (against the real difference in Mehl et al., arXiv:2010.07168). So a metal's formation energy can be about 0.1 eV too high for each Sn atom, as our fit to measured intermetallics also finds, with a wide scatter. That changes its energy above the hull only where elemental Sn is a competing phase."], "values": {"unscreened_plasma_energy_of_free_electrons_eV": 3.35, "least_unscreened_plasma_energy_over_polarisations_eV": 2.31, "polarisation_of_plasmon_and_onset": "along c", "lowest_plasmon_eV": 11.36, "interband_onset_eV": null, "reflectance_percent": {"450 nm": 53, "550 nm": 59, "633 nm": 61, "650 nm": 62}, "permittivity_at_633_nm": {"ε1": -6.6, "ε2": 19}, "dip_in_reflectance": {"wavelength_nm": 440, "reflectance_percent": 53}, "interband_ε2": {"0.5 eV": 79, "0.75 eV": 48, "1 eV": 44, "1.25 eV": 34, "1.5 eV": 24, "2 eV": 18, "3 eV": 14, "5 eV": 4.5}, "plasmonic_quality_−ε1/ε2_at_633_nm": 0.35, "colour_CIELAB": {"L*": 81, "a*": 0, "b*": 5, "C*": 5}, "sunlight_absorbed_by_an_opaque_piece_percent": 36, "daylight_through_a_10_nm_film_percent": 26, "width_of_hyperbolic_range_eV": 0.0, "absorption_of_a_small_sphere_in_water_um2_per_um3": {"400 to 700 nm": 18, "700 to 1350 nm": 4.4}, "mean_interband_ε2_from_800_to_2500_nm": 42}, "structure": {"cell": {"a": 4.822, "b": 29.668, "c": 4.997}, "sites": [["Ba", "2a", 0, 0, 0], ["Ba", "4j", 0, 0.3183, 0.5], ["Zn", "4i", 0, 0.133, 0], ["Sn", "2c", 0.5, 0, 0.5], ["Sn", "4i", 0, 0.2233, 0], ["Sn", "4i", 0, 0.4135, 0], ["Sn", "4j", 0, 0.0854, 0.5]], "relaxed_in": "r²SCAN", "starting_structure": "a calculated one from the Alexandria database"}, "ground_state": {"method": "r²SCAN", "program": "dft", "energy_above_hull_meV_per_atom": 95, "magnetic_order": "none"}, "notes_on_the_results": {"notes": ["The free electrons' plasma energy is 3.35 eV (3.7 along a, 2.3 along b and 3.8 along c). The plasmon is given for light polarised along c, where the crystal conducts best. With the transitions between bands, the lowest plasmon lies at 11.36 eV, where that polarisation's ε₁ rises through zero and ε₂, with the free electrons' part, is 0.51.", "For light polarised along c, the ε₂ of the transitions between bands is already over 1 at 0.3 eV, the lowest energy that is looked at, so no onset is given. A clear window, in which it stays under 1 just above the plasmon, is looked for only where the plasmon lies under 5 eV.", "At 633 nm, depending on the polarisation, it reflects 62% along a, 60% along b and 63% along c, a contrast of 3 points.", "The absorption of a small sphere of it in water has no strong, clear peak between 0.5 and 5 eV, but rises to 118 μm² per μm³ by 5 eV. The sphere's plasmon needs ε₁ near −3.5 and a small ε₂.", "From 0.42 eV to 1.70 eV, ε₁ is negative for one polarisation and positive for another. But to count as hyperbolic it has to be larger in size than ε₂ in both, and no such range is 0.05 eV wide. Within that stretch it comes nearest at 0.76 eV, where ε is −36 + 52i along a, 20 + 41i along b and −28 + 57i along c."]}, "run_times": {"this_property": ["r²SCAN single point with independent-particle optics (12 atoms, 243 k-points, 190 bands, k·p interpolation between the k-points): 1.8 min on 16 vCPUs (Intel Xeon)."]}}